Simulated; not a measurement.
{"formula": "InSe", "space_group": "R3m", "property": "relaxed structure and ground state", "method": {"name": "PBEsol", "program": "VASP 6.6.1", "in_general": "The crystal is relaxed with density functional theory in VASP, a plane-wave PAW code, using PBEsol, a GGA functional, with spin. DFT starts from a learned potential's guess (PET-MAD or PET-OMat) where that lies near the starting structure, and from the starting structure too where the guess goes far. A few collinear magnetic orders are tried wherever a moment survives, and the relaxation keeps the starting symmetry unless such an order lowers it. All this is at 0 K, for perfectly ordered crystals, without zero-point energy, spin–orbit coupling, a Hubbard U or long-range dispersion forces. VASP gives the energies, forces and stresses, and our own optimiser moves the atoms and the cell, with the stress corrected for the finite cutoff."}, "values": {"volume_Å3_per_atom": 29.34, "density_g_per_cm3": 5.48, "formation_energy_eV_per_atom": -0.481, "band_gap_eV": 0.36, "least_direct_gap_eV": 0.36, "magnetic_order": "none"}, "structure": {"cell": {"a": 4.009, "c": 25.294}, "sites": [["In", "3a", 0, 0, 0], ["In", "3a", 0, 0, 0.1098], ["Se", "3a", 0, 0, 0.2828], ["Se", "3a", 0, 0, 0.4936]], "relaxed_in": "PBEsol", "starting_structure": "a calculated one from the Materials Project", "before_relaxation": {"space_group": "R3m", "cell": {"a": 4.047, "c": 25.826}, "sites": [["In", "3a", 0, 0, 0], ["In", "3a", 0, 0, 0.1085], ["Se", "3a", 0, 0, 0.2845], ["Se", "3a", 0, 0, 0.4906]]}}, "notes_on_the_results": {"notes": ["Relaxed InSe: space group R3m, 4 atoms in the primitive cell, 29.34 Å³ per atom, 5.48 g/cm³", "Neighbours: In1 has 3 Se at 2.64 Å and 1 In at 2.78 Å [InSe₃, with angles of 99°]. In2 has 3 Se at 2.64 Å and 1 In at 2.78 Å [InSe₃, with angles of 99°]. Se1 has 3 In at 2.64 Å. Se2 has 3 In at 2.64 Å.", "The strongest bonds, judged by their lengths, form layers, and the shortest contact between those is Se–Se at 3.87 Å.", "Formation energy: −0.481 eV per atom, from tetragonal In (space group I4/mmm) and trigonal Se (space group P3_121).", "Magnetism: no moments survive from a start with parallel spins.", "Band gap (PBEsol): 0.36 eV, direct, at the zone-boundary point k = (0, 0, 1.5). Here k is in the reciprocal axes of the conventional cell."]}, "run_times": {"this_calculation": ["VASP, PBEsol single point (4 atoms, 49 k-points, spin-polarised, light settings): 12 s on 16 vCPUs (AMD EPYC).", "The learned potential PET-OMat, finite-difference Hessian to precondition DFT's relaxation, 2 runs (4 atoms): 10 to 13 s each on 4 vCPUs (Intel Xeon).", "VASP, PBEsol relaxation, 2 runs (4 atoms): 39 s (49 k-points, 5 steps) and 46 s (242 k-points, 3 steps) on 16 vCPUs (AMD EPYC).", "VASP, PBEsol single point with band energies (4 atoms, 242 k-points, bands at 166 k-points): 25 s on 16 vCPUs (AMD EPYC).", "Together these used 34 vCPU-minutes."]}}